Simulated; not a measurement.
{"formula": "Hf3Ni2CuAl3", "space_group": "P-62m", "property": "electric field gradients and quadrupole couplings", "method": {"name": "r²SCAN", "program": "our DFT code", "known_error": "In our tests on 74 crystals, 83 quadrupole couplings of various elements lay typically 10% from the measured ones, and within 25% four times in five, though small ones can be far off."}, "notes": ["The gradients are for atoms at rest. Vzz is the tensor's principal value of largest size. A coupling is the size of eQVzz/h, for the isotope's tabulated quadrupole moment Q (Stone, IAEA, INDC(NDS)-0833, 2021).", "Spin–orbit coupling is left out, which can move the gradients at and beside Hf. In our tests it moved some heavy elements' by next to nothing, and Bi's in Bi₂Se₃ by over half.", "The gradient at Ni is less sure than the known error says. In our repeats of gradients over 0.3 × 10²¹ V/m² that passed our other checks, our DFT code's and VASP's sizes differed by over a quarter at 17 of 48 sites of Ni and 12 of 44 of Ir, against 4% of all others."], "caution": "Some of these results are doubtful; see the notes after them.", "values": {"sites": {"Hf": {"Vzz_1e21_V_per_m2": 13.8, "asymmetry": 0.97, "isotope": "177Hf", "quadrupole_coupling_size_MHz": 1122, "highest_NQR_line_MHz": 216}, "Ni": {"Vzz_1e21_V_per_m2": 2.45, "asymmetry": 0.0, "isotope": "61Ni", "quadrupole_coupling_size_MHz": 9.62, "highest_NQR_line_MHz": 4.81}, "Cu": {"Vzz_1e21_V_per_m2": 1.44, "asymmetry": 0.0, "Vzz_axis": "along c", "isotope": "63Cu", "quadrupole_coupling_size_MHz": 7.69, "highest_NQR_line_MHz": 3.84}, "Al": {"Vzz_1e21_V_per_m2": -1.04, "asymmetry": 0.93, "isotope": "27Al", "quadrupole_coupling_size_MHz": 3.68, "highest_NQR_line_MHz": 0.983}}}, "structure": {"cell": {"a": 6.758, "c": 3.564}, "sites": [["Hf", "3f", 0.4126, 0, 0], ["Ni", "2d", "1/3", "2/3", 0.5], ["Cu", "1a", 0, 0, 0], ["Al", "3g", 0.7492, 0, 0.5]], "relaxed_in": "r²SCAN", "starting_structure": "a calculated one from the Open Quantum Materials Database"}, "ground_state": {"method": "r²SCAN", "program": "our DFT code", "energy_above_hull_meV_per_atom": 34, "magnetic_order": "none"}, "notes_on_the_results": {"notes": ["At Cu, a coarser mesh of k-points changes the gradient by 6%.", "By Löwdin's projections, Cu's d orbitals hold 9.65 electrons, and dxy + dx²−y² − (dxz + dyz)/2 − dz² is −0.02, with z along the axis of Vzz. These counts move charge from anions to cations, so they compare only between sites with like neighbours, and to about 0.03 electron. A positive imbalance makes Vzz more positive, but uneven p orbitals, which aren't counted, often outweigh it.", "At Hf, Ni and Al, a coarser mesh of k-points may change the gradient by up to a quarter, or by 0.04 × 10²¹ V/m² where it is small.", "Where the asymmetry is near 1, Vzz's sign and axis say little."]}, "run_times": {"this_property": ["Our DFT code, r²SCAN single point with electric field gradients (9 atoms, 3,312 k-points): 29 s on 16 vCPUs (AMD EPYC).", "Our DFT code, r²SCAN single point with electric field gradients (9 atoms, 1,800 k-points): 74 s on 4 vCPUs (Intel Xeon).", "Our DFT code, r²SCAN single point (9 atoms, 896 k-points): 58 s on 4 vCPUs (Intel Xeon).", "Together these used 17 vCPU-minutes."]}}